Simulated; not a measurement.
{"formula": "BaPd2Sb2", "space_group": "I4/mmm", "property": "surface energy and work function", "of": {"face": "(0 0 1)", "termination": "half a plane of Ba, with Sb at 1.49 Å beneath it as cut"}, "method": {"name": "r²SCAN+rVV10 on a slab", "program": "dft", "known_error": "In our r²SCAN tests, work functions were 0.2 eV too low on average and up to 0.7 (37 faces of 16 crystals), and five elements' mean surface energies within 21% of measurement; compounds' are untested."}, "notes": ["The surface stress is rough: in our test on one face of a metal, it went from 0.8 to 1.9 N/m with the mesh and the thickness.", "The cut leaves half of one plane on each side, and a face that ends in a whole plane can have very different values.", "The cut breaks 18.0 Ba–Pd (3.63 Å), 18.0 Ba–Sb (3.65 Å) and 4.5 Sb–Sb (2.98 Å) bonds per nm², for the two new faces together.", "The slab is bare and stoichiometric. A learned potential (PET-OMat) chose its cut and starting positions, from which r²SCAN+rVV10 relaxed it, with its middle held. A reconstruction may have been missed, and no other thickness was tried.", "The values leave out spin–orbit coupling."], "caution": "The crystal's structure or ground state is in some doubt; see the notes after the results.", "structure": {"cell": {"a": 4.715, "c": 11.056}, "sites": [["Ba", "2a", 0, 0, 0], ["Pd", "4d", 0, 0.5, 0.25], ["Sb", "4e", 0, 0, 0.3653]], "relaxed_in": "r²SCAN+rVV10", "starting_structure": "a calculated one from the Materials Project", "slab": {"atoms": 30, "thickness_A": 16.6, "surface_cell": {"a": 6.67, "b": 6.67, "gamma": 90.0}}}, "values": {"surface_energy_J_per_m2": 0.89, "work_function_eV": 2.05, "tensile_surface_stress_averaged_over_directions_N_per_m": 0.9, "outer_atoms_move_out_from_slab_middle_A": {"Ba": -0.26}}, "ground_state": {"method": "r²SCAN+rVV10", "program": "dft", "energy_above_hull_meV_per_atom": 12, "magnetic_order": "none"}, "notes_on_the_results": {"notes": ["Another cut of this face gives 0.94 J/m², as the mean of its two sides.", "The remaining notes are on the crystal's structure and ground state.", "The crystal lies 12 meV per atom above another structure of this formula, one from the Materials Project in space group P4/nmm."]}, "run_times": {"this_property": ["The learned potential PET-OMat, first guess at the structure, which DFT may not use (5 atoms): 8 s on 4 vCPUs (AMD EPYC).", "The learned potential PET-OMat, screening and relaxations of candidate slabs, 3 runs (at most 112 atoms): from 51 s (1 face) to 2.8 min (12 faces) on 16 vCPUs, summing to 4.6 min.", "r²SCAN+rVV10 relaxation in a fixed cell, 5 runs (cell with vacuum): from 31 s (20 atoms, 64 k-points, 4 steps) to 2.3 min (40 atoms, 24 k-points, 6 steps) on 16 vCPUs, summing to 7.2 min.", "r²SCAN+rVV10 single point, 7 runs: from 43 s (15 atoms, 144 k-points, cell with vacuum) to 3.0 min (40 atoms, 54 k-points, cell with vacuum) on 16 vCPUs (Intel Xeon), summing to 9.9 min.", "r²SCAN+rVV10 single point, 3 runs (5 atoms): from 36 s (12×12×12 k-mesh) to 2.2 min (2,160 k-points) on 4 vCPUs (Intel Xeon), summing to 4.9 min.", "Together these used 6.1 vCPU-hours.", "These runs were for 5 cuts of its faces together."]}}